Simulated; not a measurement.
{"formula": "C7H6ClNO", "space_group": "P2_1/c", "property": "spin–orbit splittings at the band edges", "method": {"name": "r²SCAN with spin–orbit coupling", "program": "dft", "known_error": "In our tests on 11 semiconductors with no atom heavier than tellurium, r²SCAN's split-off energies were typically 5% under the measured ones (in Carrier and Wei, arXiv:cond-mat/0403409), while its gaps are usually too narrow, and its spin splittings have had only one test against measurement (Sakano et al., arXiv:1205.3005)."}, "notes": ["The bands, and so the gap, were made self-consistent with spin–orbit coupling, with no atom moved.", "The crystal has an inversion, which with time reversal keeps every level twofold, so no band's spins are split.", "Coordinates of k are in the reciprocal axes of the conventional cell.", "The remaining notes are on the crystal's structure and ground state.", "In a crystal of molecules, the gap in r²SCAN+rVV10 was typically 35 to 45% narrower than by G₀W₀ in our tests."], "structure": {"cell": {"a": 3.761, "b": 13.737, "c": 12.707, "beta": 92.97}, "sites": [["C", "4e", 0.0365, 0.034, 0.2558], ["C", "4e", 0.0305, 0.6334, 0.4078], ["C", "4e", 0.0942, 0.1211, 0.2016], ["C", "4e", 0.142, 0.0236, 0.361], ["C", "4e", 0.2748, 0.1956, 0.2576], ["C", "4e", 0.3104, 0.1002, 0.4153], ["C", "4e", 0.3797, 0.1865, 0.3635], ["H", "4e", 0.0614, 0.195, 0.0472], ["H", "4e", 0.0899, 0.0261, 0.7865], ["H", "4e", 0.0929, 0.5446, 0.9006], ["H", "4e", 0.3941, 0.0925, 0.4977], ["H", "4e", 0.5164, 0.2465, 0.4032], ["H", "4e", 0.5038, 0.5396, 0.5749], ["O", "4e", 0.3397, 0.5938, 0.5553], ["N", "4e", 0.25, 0.5724, 0.451], ["Cl", "4e", 0.3836, 0.1963, 0.6952]], "relaxed_in": "r²SCAN+rVV10", "starting_structure": "a measured one from the Crystallography Open Database"}, "values": {"r²SCAN_gap_without_the_coupling_eV": 3.19, "r²SCAN_gap_with_the_coupling_eV": 3.19, "valence_top_at": "Γ", "conduction_bottom_at": "near k = (0.08, 0, −0.08)", "valence_spin_splitting_meV": 0, "valence_spin_splitting_coefficient_α_eV_Å": 0, "conduction_spin_splitting_meV": 0, "conduction_spin_splitting_coefficient_α_eV_Å": 0}, "ground_state": {"method": "r²SCAN+rVV10", "program": "dft", "energy_above_hull_meV_per_atom": 399, "magnetic_order": "none"}, "notes_on_the_results": {"notes": ["Without the coupling, neither edge is a threefold level that lies clear of the other bands, so no split-off energy is given.", "The remaining notes are on the crystal's structure and ground state.", "Its volume ends 8% smaller than in the measured structure from which it began. The calculation leaves out thermal and zero-point expansion."]}, "run_times": {"this_property": ["r²SCAN single point, 2 runs (64 atoms): 8 s (20 k-points) and 23 s (64 k-points) on 16 vCPUs.", "r²SCAN single point with band energies, 3 runs (64 atoms, 20 k-points): from 9 s (bands at 14 k-points) to 30 s (bands at 91 k-points) on 16 vCPUs (AMD EPYC), summing to 52 s.", "r²SCAN+SOC single point with band energies (64 atoms, 20 k-points, with a search for the band edges over many further k-points): 19 s on 16 vCPUs (AMD EPYC).", "Together these used 27 vCPU-minutes."]}}